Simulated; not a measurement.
{"formula": "Li2TaNbSe4", "space_group": "P-6m2", "property": "refractive index and optical absorption", "method": {"name": "r²SCAN by independent particles, moved to HSE06's gap, without excitons, local fields, phonons or spin–orbit coupling", "program": "dft", "known_error": "In our tests on 54 crystals with direct gaps over 1.2 eV, it missed the refractive index measured below the gap by 3% on average, while Abbe numbers were about a quarter too high, and absorption near the edge was often only half the measured."}, "caution": "Some of these results are doubtful; see the notes after them.", "structure": {"cell": {"a": 3.512, "c": 13.57}, "sites": [["Li", "2g", 0, 0, 0.2497], ["Ta", "1a", 0, 0, 0], ["Nb", "1b", 0, 0, 0.5], ["Se", "2h", "1/3", "2/3", 0.1219], ["Se", "2i", "2/3", "1/3", 0.3775]], "relaxed_in": "r²SCAN", "starting_structure": "a calculated one from the Open Quantum Materials Database"}, "values": {"refractive_index_at_long_wavelengths": 3.45, "electronic_permittivity": 11.9, "refractive_index_at_589_nm": 4.46, "refractive_index_at_589_nm_by_polarisation": {"across c": 4.92, "along c": 3.42}, "birefringence_at_long_wavelengths": 0.728, "birefringence_at_589_nm": 1.504, "abbe_number": null, "onset_of_direct_absorption_at_1_per_μm_eV": 1.68, "onset_above_band_gap_eV": 0.7, "onset_of_direct_absorption_at_10_per_μm_eV": 1.77, "direct_absorption_at_589_nm_per_μm": 25, "efficiency_of_an_ideal_solar_cell_0.5_μm_thick_by_direct_absorption_percent": 14.6}, "ground_state": {"method": "r²SCAN", "program": "dft", "energy_above_hull_meV_per_atom": 0, "magnetic_order": "none"}, "notes_on_the_results": {"notes": ["Every transition is moved up by 0.24 eV, which makes the least direct gap 1.47 eV, as in HSE06. The band gap in HSE06 is 0.98 eV, and without phonons nothing is absorbed between the two.", "The transition across r²SCAN's least direct gap, at H, is forbidden or nearly so: its Kane energy 2|p|²/m is under 0.01 eV. The first transition at that point whose mean Kane energy is 1 eV or more lies 0.25 eV higher.", "Some polarisation reaches 1 per μm at 1.67 eV, and at 1.94 eV all of them do, a spread of 0.26 eV. By axis, it is first reached at 1.67 eV across c and 1.94 eV along c.", "Up to 8 eV, the mean ε₂, smoothed by 0.1 eV, has peaks of 18 at 2.4 eV and 13 at 5.6 eV.", "Light of 589 nm lies above the direct gap, so the index there is the real part of a complex one, which we haven't tested and which can change fast with the wavelength. The mean index doesn't rise from 656 nm to 486, where it is 4.39 and 3.57, so it has no Abbe number.", "Sunlight (AM1.5G) offers 49.5 mA/cm² above the band gap of 0.98 eV, of which a film 500 nm thick on a mirror, with no reflection at its front, absorbs 23.8 by direct transitions. With only the radiative loss of a perfect absorber with that gap, a film's efficiency would be 14.6%. With so indirect a gap a real film also absorbs with a phonon's help, as silicon does, and could be far more efficient.", "Spin–orbit coupling, which is left out, narrows the least direct gap by 0.22 eV, and may move the onsets by as much.", "The onsets share the error of HSE06's gap. In our tests on 27 semiconductors to which it gave under 1 eV, HSE06 missed the measured gap by 0.2 eV on average.", "The remaining notes are on the crystal's structure and ground state.", "At its size, the gap in r²SCAN is typically 20 to 40% too narrow, by our tests, and can be under half the real one."]}, "run_times": {"this_property": ["HSE06 single point with band energies (8 atoms, 128 k-points, bands at 3 k-points): 20 s on 16 vCPUs (AMD EPYC).", "HSE06 single point (8 atoms, 128 k-points): 12 s on 16 vCPUs (AMD EPYC).", "r²SCAN single point with independent-particle optics (8 atoms, 300 k-points, 88 bands, k·p interpolation between the k-points): 56 s on 4 vCPUs (Intel Xeon).", "r²SCAN single point with independent-particle optics (8 atoms, 300 k-points, 1 k-point for the optics, 22 empty bands): 21 s on 4 vCPUs (Intel Xeon).", "Together these used 14 vCPU-minutes."]}}